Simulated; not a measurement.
{"material": "Al0.75Sc0.25N with Zr on 6.25% of the cation sites and compensating vacancies on 2.08% of the cation sites, as a (0001) film at +2% biaxial strain", "series": ["Al0.75Sc0.25N with 3 X on cation sites and 1 cation vacancy, in a cell of 48 formula units, as a film at +2% strain: the element X changes", "Al0.75Sc0.25N with 3 Zr on cation sites and 1 cation vacancy, in a cell of 48 formula units, as a film: the strain changes"], "method": "Plane-wave PAW DFT in our DFT code, with static nuclei, in a neutral periodic cell of 48 formula units, Al32Sc12Zr3N48. Structures were searched with the learned potential PET-MAD, which also proposed the steps, and relaxed on r²SCAN+rVV10's forces at the k-point (¼, ¼, ¼). Values in r²SCAN, PBEsol and LDA are each relaxed again in that functional, on its own lattice, and HSE06's are single points on the r²SCAN+rVV10 structures. Energies, gaps and charges are taken on four k-points that include Γ, after a search for lower electronic states, which also tries spin in the main method, and in the others if the gap is narrow. A gap is between the last filled and the first empty level there, a defect's included. The smooth cutoff is centred at 570 eV, or 510 eV in HSE06. The film is a bulk cell with no surfaces, whose plane is held at this strain from the same composition's stress-free wurtzite phase (positive is tensile). Its height is free. The cations are in one fixed quasi-random arrangement. Coordinations are Hoppe's effective ones, with their weighted bond lengths. PET-MAD tried each compensating vacancy or guest anion on each site in turn, separately in each stress-free phase. The layered structure is the wurtzite's own cell, relaxed with each column's mean buckling held at zero, so it needn't be a minimum. Two cells' levels are lined up by the mean electrostatic potential at their N atoms. There is no vibrational, surface or interface energy.", "known_errors": ["The checks against measurements give mean differences, for r²SCAN+rVV10 unless another method is named. Our marks were set beforehand. A value's is in brackets, and changes between compositions or stresses have to be within 50% of their size, with 80% going the right way.", "The lattice constant a, against AlScN and GaScN films: 0.8% off on 13 values (mark 1%); the changes are 31% off; 9 of 9 go the right way. This met our marks.", "The ratio c/a, against AlScN, AlBN, GaScN and ZnMgO films: 0.9% off on 20 values (mark 1.5%); the changes are 33% off; 12 of 12 go the right way. This met our marks.", "The HSE06 gap, against AlScN, AlBN, AlYN and ZnMgO films: 12% off on 13 values (mark 10%); the changes are 39% off; 7 of 8 go the right way. This missed our marks.", "The dopant's share past which rock salt is lower than wurtzite, against where it first appears in films: 33% off on 4 values (mark 25%). This missed our marks. It's 49% against 35 to 40% in AlScN, 37% against 58% in ZnMgO, and 19% against 30% in AlCrN.", "Other dopants weren't checked, nor the effects of vacancies or strain.", "VASP's r²SCAN+rVV10 differs by 1% on 7 energies (of 339 meV per formula unit on average).", "In undoped crystals, on 33 energies (of 350 meV per formula unit on average), the differences from the RPA are 3% for r²SCAN+rVV10, 5% for r²SCAN, 9% for PBEsol, 6% for LDA and 4% for HSE06.", "A doped cell's stress-free phases are searched twice, the second time harder. So a lower form may remain.", "Another quasi-random arrangement of the dopants changed 36 energies between phases by 5% on average, and 27 meV per formula unit at most."], "energy_over_the_wurtzite_phase_meV_per_formula_unit": {"layered hexagonal (held flat)": {"r²SCAN+rVV10": 102.5, "r²SCAN": 111.6, "PBEsol": 67.4, "LDA": 62.1, "HSE06": 100.6, "methods_agree_on_the_sign": "yes"}}, "lowest_of_these": {"r²SCAN+rVV10": "wurtzite", "r²SCAN": "wurtzite", "PBEsol": "wurtzite", "LDA": "wurtzite", "HSE06": "wurtzite"}, "changes": {"from": "Al0.75Sc0.25N with Zr on 6.25% of the cation sites and compensating vacancies on 2.08% of the cation sites, as a (0001) film at 0% biaxial strain", "the layered hexagonal (held flat) phase's energy over the wurtzite phase's, in meV per formula unit": {"r²SCAN+rVV10": -98.1, "r²SCAN": -97.6, "PBEsol": -91.2, "LDA": -93.2, "HSE06": -96.3, "methods_agree_on_the_sign": "yes"}, "the wurtzite phase's gap, in eV": {"r²SCAN+rVV10": -0.05, "r²SCAN": -0.06, "PBEsol": -0.06, "LDA": -0.06, "HSE06": -0.05, "methods_agree_on_the_sign": "yes"}, "the wurtzite phase's last filled and first empty levels, in eV": {"HSE06": [-0.02, -0.07]}}, "phases": {"wurtzite": {"search": "PET-MAD relaxed 17 starts, of which 17 kept this phase, and r²SCAN+rVV10 refined 1.", "r²SCAN+rVV10": {"a_A": 3.341, "c_A": 4.811, "c_over_a": 1.44, "mean_u": 0.4153, "least_and_most_buckling_of_a_column_A": [0.05, 0.52], "volume_per_cation_site_A3": 23.26, "by_element": {"Al": {"coordination": 4.0, "bond_A": 1.917, "bader_charge_e": 2.49}, "Sc": {"coordination": 4.2, "bond_A": 2.11, "bader_charge_e": 1.9}, "Zr": {"coordination": 4.5, "bond_A": 2.118, "bader_charge_e": 2.33}, "N": {"coordination": 3.7, "bond_A": 1.96, "bader_charge_e": -2.28}}, "mean_stress_in_the_plane_GPa": 5.7}, "r²SCAN": {"a_A": 3.344, "c_A": 4.831}, "PBEsol": {"a_A": 3.349, "c_A": 4.763}, "LDA": {"a_A": 3.325, "c_A": 4.705}, "gap_eV": {"r²SCAN+rVV10": 2.72, "r²SCAN": 2.73, "PBEsol": 2.34, "LDA": 2.31, "HSE06": 3.54}, "lowest_sites_found": [{"what": "cation vacancy", "bonded_sites": ["N", "N", "N", "N"], "nearest_dopant_A": 3.1}]}, "layered hexagonal (held flat)": {"r²SCAN+rVV10": {"a_A": 3.341, "c_A": 4.411, "c_over_a": 1.32, "mean_u": 0.5, "least_and_most_buckling_of_a_column_A": [0.0, 0.0], "volume_per_cation_site_A3": 21.32, "by_element": {"Al": {"coordination": 4.0, "bond_A": 1.914, "bader_charge_e": 2.51}, "Sc": {"coordination": 4.6, "bond_A": 2.081, "bader_charge_e": 1.87}, "Zr": {"coordination": 4.6, "bond_A": 2.076, "bader_charge_e": 2.3}, "N": {"coordination": 4.0, "bond_A": 1.958, "bader_charge_e": -2.29}}, "mean_stress_in_the_plane_GPa": -10.6}, "r²SCAN": {"a_A": 3.344, "c_A": 4.424}, "PBEsol": {"a_A": 3.349, "c_A": 4.39}, "LDA": {"a_A": 3.325, "c_A": 4.344}, "gap_eV": {"r²SCAN+rVV10": 1.92, "r²SCAN": 1.94, "PBEsol": 1.53, "LDA": 1.47, "HSE06": 2.69}, "last_filled_and_first_empty_levels'_shifts_from_the_wurtzite_phase_eV": {"HSE06": [0.65, -0.2]}}}, "r²SCAN+rVV10_structure_of_the_wurtzite_phase": {"cell_A": [[10.024, 0.0, 0.0], [0.0, 11.574, 0.0], [0.0, 0.0, 9.622]], "fractional_positions": {"Al": "0.9989 0.0040 0.0061; 0.1609 0.2504 0.0036; 0.0005 0.1615 0.2543; 0.1648 0.4052 0.2505; 0.9967 0.9999 0.5058; 0.1517 0.2529 0.5041; 0.9965 0.1636 0.7575; 0.1646 0.4178 0.7566; 0.0009 0.4908 0.0020; 0.1574 0.9224 0.2575; 0.0075 0.4981 0.5029; 0.1591 0.7549 0.5149; 0.9920 0.6682 0.7575; 0.1592 0.9227 0.7533; 0.3302 0.1715 0.2660; 0.5027 0.4055 0.2717; 0.5072 0.2402 0.5023; 0.3322 0.4953 0.0098; 0.5016 0.7561 0.0031; 0.5074 0.9234 0.2605; 0.5108 0.7601 0.5076; 0.5011 0.9155 0.7516; 0.8394 0.2441 0.0079; 0.6669 0.1598 0.2569; 0.6733 0.9977 0.5102; 0.8388 0.2333 0.5022; 0.6740 0.1585 0.7537; 0.8338 0.7581 0.0014; 0.8335 0.9252 0.2597; 0.8322 0.7571 0.5083; 0.6742 0.6807 0.7478; 0.8425 0.9175 0.7526", "Sc": "0.1632 0.7533 0.9768; 0.3282 0.0045 0.0013; 0.4985 0.2521 0.9918; 0.3294 0.9929 0.4868; 0.3252 0.1684 0.7299; 0.5061 0.4187 0.7072; 0.3356 0.6748 0.2406; 0.3271 0.4977 0.4788; 0.3379 0.6666 0.7367; 0.6726 0.9961 0.9902; 0.8277 0.4074 0.2681; 0.6639 0.6700 0.2579", "Zr": "0.0003 0.6690 0.2412; 0.8380 0.4127 0.7144; 0.6669 0.5037 0.9785", "N": "0.9982 0.0020 0.2032; 0.1644 0.2443 0.2032; 0.0020 0.1582 0.4501; 0.1515 0.4080 0.4440; 0.0008 0.0035 0.7019; 0.1402 0.2606 0.7002; 0.9999 0.1659 0.9554; 0.1662 0.4168 0.9563; 0.0080 0.4908 0.1997; 0.1635 0.7668 0.1961; 0.0010 0.6658 0.4595; 0.1446 0.9087 0.4534; 0.0134 0.5118 0.7025; 0.1501 0.7575 0.7201; 0.9820 0.6550 0.9611; 0.1531 0.9282 0.9488; 0.3302 0.0044 0.2311; 0.4998 0.2426 0.2168; 0.3252 0.1760 0.4693; 0.4935 0.3977 0.4682; 0.3303 0.9860 0.7082; 0.5170 0.2364 0.7037; 0.3176 0.1759 0.9473; 0.4874 0.4239 0.9428; 0.3333 0.4850 0.2161; 0.5000 0.7698 0.1996; 0.3320 0.6892 0.4706; 0.5163 0.9195 0.4569; 0.3181 0.4938 0.6956; 0.5150 0.7580 0.7044; 0.3451 0.6595 0.9693; 0.4952 0.9106 0.9471; 0.6688 0.0005 0.2083; 0.8333 0.2334 0.2065; 0.6711 0.1586 0.4547; 0.8592 0.3973 0.4832; 0.6717 0.9949 0.7127; 0.8334 0.2278 0.6986; 0.6813 0.1713 0.9495; 0.8478 0.4032 0.9535; 0.6528 0.4899 0.2019; 0.8361 0.7678 0.1992; 0.6715 0.6933 0.4609; 0.8365 0.9208 0.4578; 0.6784 0.5178 0.7443; 0.8398 0.7557 0.7058; 0.6688 0.6877 0.9574; 0.8525 0.9130 0.9479"}}, "run_times": ["one phase's search with PET-MAD, and its r²SCAN+rVV10 relaxations in our DFT code, 2 runs (95 atoms): 313 to 456 s each on 8 vCPUs (AMD EPYC).", "one phase's r²SCAN+rVV10 relaxations in our DFT code as a clamped film, with starts and steps from PET-MAD (95 atoms): 128 s on 8 vCPUs (Intel Xeon).", "one route's r²SCAN+rVV10 relaxations and elastic bands in our DFT code, with starts and steps from PET-MAD (95 atoms): 600 s on 8 vCPUs (AMD EPYC 9755).", "r²SCAN+rVV10 single points in our DFT code, with a search for lower electronic states and Bader charges (95 atoms): 552 s on 8 vCPUs (AMD EPYC 9755).", "the phases, bands and saddle relaxed again in r²SCAN, in our DFT code, with steps from PET-MAD (95 atoms): 681 s on 8 vCPUs (AMD EPYC 9755).", "r²SCAN single points in our DFT code, with a search for lower electronic states (95 atoms): 193 s on 8 vCPUs (AMD EPYC 9755).", "the phases, bands and saddle relaxed again in PBEsol, in our DFT code, with steps from PET-MAD (95 atoms): 199 s on 8 vCPUs (AMD EPYC 9755).", "PBEsol single points in our DFT code, with a search for lower electronic states (95 atoms): 39 s on 8 vCPUs (AMD EPYC 9755).", "the phases, bands and saddle relaxed again in LDA, in our DFT code, with steps from PET-MAD (95 atoms): 146 s on 8 vCPUs (AMD EPYC 9755).", "LDA single points in our DFT code, with a search for lower electronic states (95 atoms): 48 s on 8 vCPUs (AMD EPYC 9755).", "HSE06 single points in our DFT code, with a search for lower electronic states (95 atoms): 26 s on one H100."]}